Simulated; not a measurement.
{"formula": "Li3AlMo2O6(AsO4)2", "space_group": "P-1", "property": "phonon spectrum", "method": {"name": "harmonic phonons by finite displacements in r²SCAN", "program": "The DFT code for the forces and phonopy 4.13 for the interpolation, with our own scripts for the force constants and sums", "known_error": "In our tests of r²SCAN on insulators without moments, the highest optical frequency at Γ, without any longitudinal shift, was typically 1.3% from the measured one (91 crystals) and the entropy at 298 K 1.2% (62), with nine in ten within about 6 and 4%, but one soft polar mode was 30% too low."}, "notes": ["The force constants are from frozen waves at 8 distinct wavevectors, on a superlattice that is at least 10 Å across.", "The LO–TO splitting is from Born charges and ε∞ found by perturbation theory with r²SCAN.", "The optical frequencies at Γ are without the shift of the longitudinal modes.", "The sums over the modes are given whether or not the crystal survives to each temperature, and leave out anharmonicity and thermal expansion.", "An instability between the calculated wavevectors could be missed, as could a weak one to a uniform strain.", "The Debye temperature is that of a Debye spectrum with the same mean frequency, and can lie far from the usual one, which rests on the sound waves.", "The dispersion's lines are in the reciprocal axes of the conventional cell, and run from Γ up to the wave that doubles the primitive cell. A point with * is interpolated, which is least sure for the lowest branches, and can make a real mode imaginary. At ζ = 0 the longitudinal modes have their shift for that direction.", "Wavevectors q are in the reciprocal axes of the conventional cell.", "The remaining notes are on the crystal's structure and ground state.", "In a wide-gap oxide of Ti, V, Nb, Ta, Mo or W, the gap in r²SCAN is typically 0 to 15% below the measured edge of absorption, by our tests."], "structure": {"cell": {"a": 5.182, "b": 5.42, "c": 9.443, "alpha": 96.63, "beta": 101.77, "gamma": 106.2}, "sites": [["Li", "1a", 0, 0, 0], ["Li", "2i", 0.1856, 0.8851, 0.319], ["Al", "1h", 0.5, 0.5, 0.5], ["Mo", "2i", 0.4973, 0.3372, 0.8536], ["As", "2i", 0.1531, 0.7269, 0.677], ["O", "2i", 0.128, 0.3043, 0.4579], ["O", "2i", 0.133, 0.4779, 0.7684], ["O", "2i", 0.1596, 0.0033, 0.7911], ["O", "2i", 0.2788, 0.8337, 0.0927], ["O", "2i", 0.3241, 0.337, 0.038], ["O", "2i", 0.4349, 0.7922, 0.6068], ["O", "2i", 0.4449, 0.638, 0.3245]], "relaxed_in": "r²SCAN", "starting_structure": "a measured one from the Crystallography Open Database"}, "values": {"has_imaginary_modes": false, "highest_frequency_cm-1": 1001, "optical_frequencies_at_gamma_cm-1": [77, 107, 113, 120, 132, 142, 145, 164, 167, 178, 186, 186, 193, 220, 227, 232, 241, 242, 243, 255, 263, 264, 290, 297, 298, 313, 318, 328, 340, 341, 352, 356, 368, 370, 375, 382, 387, 403, 425, 465, 466, 473, 486, 493, 499, 516, 518, 540, 553, 693, 727, 746, 776, 807, 810, 826, 837, 865, 870, 906, 946, 960, 966], "highest_longitudinal_frequency_at_gamma_cm-1": 1000, "frequencies_at_zone_boundary_cm-1": {"q = (0, 0, 1/2)": [47, 55, 64, 74, 113, 114, 127, 133, 141, 153, 159, 168, 172, 175, 190, 196, 220, 228, 234, 237, 243, 247, 251, 271, 280, 289, 293, 299, 321, 324, 329, 341, 346, 355, 357, 362, 377, 380, 386, 400, 425, 457, 465, 468, 474, 486, 491, 500, 521, 528, 541, 560, 717, 734, 747, 804, 809, 815, 829, 838, 867, 899, 947, 950, 962, 966], "q = (1/2, 0, 1/2)": [76, 85, 104, 113, 119, 126, 140, 146, 148, 156, 165, 172, 177, 187, 190, 198, 204, 216, 222, 234, 239, 251, 262, 268, 272, 286, 288, 300, 309, 315, 325, 330, 335, 361, 362, 374, 384, 387, 408, 416, 424, 426, 427, 450, 469, 480, 491, 496, 509, 565, 570, 581, 681, 737, 756, 766, 820, 825, 830, 847, 856, 870, 898, 959, 976, 979], "q = (0, 1/2, 0)": [79, 86, 94, 108, 115, 134, 145, 148, 152, 155, 158, 175, 186, 199, 204, 207, 216, 222, 230, 233, 237, 243, 249, 255, 281, 291, 301, 306, 308, 312, 328, 331, 340, 356, 364, 375, 377, 388, 397, 401, 402, 414, 447, 457, 478, 481, 484, 497, 504, 529, 553, 563, 712, 757, 785, 793, 805, 813, 837, 857, 863, 896, 912, 924, 970, 974], "q = (0, 1/2, 1/2)": [79, 91, 97, 108, 110, 130, 134, 144, 149, 159, 173, 173, 177, 202, 209, 217, 217, 219, 221, 230, 245, 253, 261, 264, 277, 284, 292, 298, 311, 312, 332, 332, 348, 350, 352, 370, 374, 388, 395, 397, 423, 431, 445, 445, 473, 485, 486, 491, 503, 531, 548, 576, 693, 755, 764, 805, 813, 819, 840, 858, 875, 890, 901, 932, 969, 975], "q = (1/2, 0, 0)": [79, 83, 104, 113, 115, 120, 130, 141, 148, 160, 162, 169, 186, 191, 195, 201, 205, 217, 218, 233, 251, 254, 257, 262, 272, 275, 292, 297, 308, 314, 323, 332, 342, 357, 366, 385, 387, 391, 393, 406, 416, 430, 437, 441, 466, 491, 491, 497, 506, 546, 573, 584, 695, 734, 755, 774, 815, 822, 832, 846, 863, 870, 893, 957, 975, 979], "q = (1/2, 1/2, 1/2)": [94, 109, 116, 125, 132, 141, 151, 153, 156, 158, 174, 183, 188, 201, 208, 212, 214, 226, 229, 243, 247, 250, 257, 259, 262, 276, 288, 299, 301, 317, 326, 331, 345, 346, 358, 362, 367, 377, 392, 409, 419, 437, 453, 462, 485, 485, 489, 502, 502, 532, 547, 557, 699, 754, 764, 769, 816, 833, 837, 847, 859, 867, 898, 945, 970, 992], "q = (1/2, 1/2, 0)": [97, 101, 108, 125, 137, 137, 141, 156, 164, 166, 179, 182, 191, 193, 207, 213, 219, 223, 231, 235, 246, 247, 259, 261, 263, 280, 282, 296, 315, 316, 327, 331, 339, 341, 353, 366, 376, 376, 393, 411, 426, 426, 444, 465, 481, 483, 490, 491, 514, 523, 556, 558, 708, 737, 767, 784, 809, 834, 836, 838, 857, 880, 897, 945, 971, 991]}, "dispersion_cm-1": {"(ζ, 0, 0)": {"ζ = 0": [0, 0, 0, 77, 109, 113, 120, 132, 142, 146, 165, 168, 178, 186, 189, 193, 220, 229, 232, 241, 242, 243, 255, 264, 267, 290, 297, 302, 318, 327, 334, 341, 342, 352, 360, 370, 375, 376, 385, 399, 420, 444, 465, 467, 473, 487, 499, 502, 516, 522, 549, 577, 710, 727, 746, 777, 807, 826, 834, 840, 865, 874, 930, 946, 966, 984], "ζ = 1/4*": [48, 57, 85, 98, 106, 117, 126, 142, 146, 148, 165, 169, 179, 188, 193, 200, 204, 225, 227, 236, 243, 250, 253, 260, 276, 282, 294, 307, 310, 317, 326, 333, 352, 356, 364, 371, 376, 389, 396, 402, 422, 438, 445, 449, 469, 485, 496, 502, 504, 539, 566, 579, 701, 733, 750, 777, 812, 828, 834, 838, 867, 869, 906, 955, 971, 982], "ζ = 1/2": [79, 83, 104, 113, 115, 120, 130, 141, 148, 160, 162, 169, 186, 191, 195, 201, 205, 217, 218, 233, 251, 254, 257, 262, 272, 275, 292, 297, 308, 314, 323, 332, 342, 357, 366, 385, 387, 391, 393, 406, 416, 430, 437, 441, 466, 491, 491, 497, 506, 546, 573, 584, 695, 734, 755, 774, 815, 822, 832, 846, 863, 870, 893, 957, 975, 979]}, "(0, ζ, 0)": {"ζ = 0": [0, 0, 0, 77, 109, 113, 126, 132, 142, 151, 165, 178, 178, 186, 186, 193, 220, 231, 232, 241, 242, 244, 263, 264, 289, 290, 297, 311, 313, 318, 336, 341, 345, 352, 365, 370, 375, 379, 384, 390, 404, 431, 465, 465, 473, 487, 497, 499, 516, 521, 547, 573, 727, 746, 771, 799, 807, 810, 826, 851, 865, 898, 909, 946, 966, 970], "ζ = 1/4*": [47, 56, 95, 102, 113, 119, 129, 137, 146, 152, 162, 171, 177, 196, 198, 205, 215, 220, 229, 236, 244, 248, 257, 270, 276, 291, 296, 308, 312, 317, 321, 342, 347, 349, 364, 366, 379, 385, 392, 396, 405, 425, 452, 466, 472, 480, 489, 499, 510, 542, 547, 561, 717, 753, 780, 795, 806, 813, 831, 854, 864, 898, 909, 936, 966, 975], "ζ = 1/2": [79, 86, 94, 108, 115, 134, 145, 148, 152, 155, 158, 175, 186, 199, 204, 207, 216, 222, 230, 233, 237, 243, 249, 255, 281, 291, 301, 306, 308, 312, 328, 331, 340, 356, 364, 375, 377, 388, 397, 401, 402, 414, 447, 457, 478, 481, 484, 497, 504, 529, 553, 563, 712, 757, 785, 793, 805, 813, 837, 857, 863, 896, 912, 924, 970, 974]}, "(0, 0, ζ)": {"ζ = 0": [0, 0, 0, 77, 108, 113, 132, 138, 142, 155, 164, 168, 178, 186, 193, 193, 220, 228, 232, 241, 243, 245, 259, 264, 280, 290, 297, 300, 317, 318, 333, 341, 352, 353, 356, 370, 372, 375, 384, 402, 424, 453, 465, 465, 473, 487, 499, 505, 516, 524, 540, 565, 722, 727, 746, 807, 809, 817, 826, 838, 865, 901, 946, 950, 962, 966], "ζ = 1/4*": [28, 32, 57, 83, 89, 122, 128, 137, 148, 153, 161, 166, 174, 185, 189, 195, 220, 226, 234, 240, 241, 246, 255, 268, 280, 289, 295, 300, 318, 321, 331, 341, 348, 356, 356, 367, 371, 379, 384, 402, 424, 455, 465, 467, 474, 487, 495, 502, 520, 525, 541, 563, 719, 732, 747, 806, 809, 816, 828, 838, 866, 900, 946, 950, 962, 966], "ζ = 1/2": [47, 55, 64, 74, 113, 114, 127, 133, 141, 153, 159, 168, 172, 175, 190, 196, 220, 228, 234, 237, 243, 247, 251, 271, 280, 289, 293, 299, 321, 324, 329, 341, 346, 355, 357, 362, 377, 380, 386, 400, 425, 457, 465, 468, 474, 486, 491, 500, 521, 528, 541, 560, 717, 734, 747, 804, 809, 815, 829, 838, 867, 899, 947, 950, 962, 966]}}, "density_of_states": {"bin_width_cm-1": 100, "percent_of_modes": [4, 19, 19, 18, 13, 6, 1, 5, 10, 5, 0]}, "mean_frequency_cm-1": 415, "mean_frequency_by_element_cm-1": {"Li": 267, "Al": 409, "Mo": 282, "As": 334, "O": 477}, "debye_temperature_of_the_mean_frequency_K": 795, "widest_gap_cm-1": 97, "branch_groups": [{"branches": 52, "range_cm-1": [0, 584], "kinetic_energy_percent": {"O": 57, "Li": 17, "Mo": 10}}, {"branches": 14, "range_cm-1": [681, 1001], "kinetic_energy_percent": {"O": 87}}], "zero_point_energy_meV_per_atom": 77.1, "vibrational_free_energy_meV_per_atom": {"50 K": 77, "100 K": 76, "200 K": 68, "298 K": 54, "600 K": -24, "1000 K": -182}, "vibrational_entropy_J_per_K_mol_atoms": {"50 K": 0.8, "100 K": 3.8, "200 K": 10.9, "298 K": 17.3, "600 K": 31.6, "1000 K": 43.5}, "isochoric_heat_capacity_J_per_K_mol_atoms": {"50 K": 2.1, "100 K": 6.9, "200 K": 13.9, "298 K": 17.8, "600 K": 22.5, "1000 K": 24.0}, "isochoric_specific_heat_at_298_K_J_per_g_K": 0.639, "mean_on_site_force_constant_N_per_m": {"Li": 34, "Al": 302, "Mo": 781, "As": 779, "O": 281}, "rms_displacement_along_one_axis_at_298_K_Å": {"Li": 0.164, "Al": 0.07, "Mo": 0.067, "As": 0.065, "O": 0.09}, "rms_displacement_along_one_axis_at_0_K_Å": {"Li": 0.104, "Al": 0.044, "Mo": 0.033, "As": 0.034, "O": 0.057}, "rms_displacement_by_axis_at_298_K_Å": {"Li": {"a": 0.135, "b": 0.136, "c": 0.21}, "Al": {"a": 0.067, "b": 0.074, "c": 0.07}, "Mo": {"a": 0.069, "b": 0.067, "c": 0.066}, "As": {"a": 0.062, "b": 0.062, "c": 0.07}, "O": {"a": 0.087, "b": 0.089, "c": 0.093}}}, "ground_state": {"method": "r²SCAN", "program": "dft", "energy_above_hull_meV_per_atom": 2, "magnetic_order": "none"}, "notes_on_the_results": {"notes": ["The zone's boundary is listed only where a wave doubles the cell. The softest mode there has 39% of its kinetic energy on O, 36% on As and 16% on Mo."]}, "run_times": {"this_property": ["r²SCAN single point, 313 runs: from 6 s (22 atoms, 96 k-points) to 92 s (44 atoms, 48 k-points) on 16 vCPUs, summing to 2.2 h.", "r²SCAN DFPT permittivity and Born charges with their ground state (22 atoms, 40 k-points, further k-points of its own for the field's response): 21 s on 16 vCPUs (Intel Xeon).", "phonopy, phonon spectrum and thermal properties from given force constants (22 atoms): 12 s on 4 vCPUs (AMD EPYC).", "phonopy, phonon density of states from given force constants (22 atoms): 6 s on 4 vCPUs (AMD EPYC).", "phonopy, phonon dispersion from given force constants (22 atoms): 2 s on 4 vCPUs (AMD EPYC).", "Together these used 35 vCPU-hours."]}}